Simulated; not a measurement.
{"formula": "TlPuTeO6", "space_group": "C2/m", "property": "relaxed structure and formation energy", "method": {"name": "r²SCAN", "program": "dft", "known_error": "On compounds of Pa to Cm in our tests, with or without rVV10, it missed over 50 measured formation enthalpies by 0.07 to 0.08 eV per atom and 147 volumes by 2.2% on average."}, "notes": ["A learned potential took the relaxation's first steps, and DFT finished it. No distortion of lower symmetry was looked for, except any that an order of spins or orbitals brings, so the crystal may be unstable against one.", "The values with spin–orbit coupling rest on a further run, with no atom moved and the spins started along c. All the others leave it out. With Pa to Cm we haven't tested the coupling's effect on the formation energy against measurement, and it can differ much between functionals and between programs.", "The hull is built from a list of measured and predicted phases of these elements, in the same method. Most of those were relaxed by a learned potential and then loosely by DFT, which in a few left the potential's cell as it was.", "In our tests the cohesive energies of Th to Cm missed by up to 1 eV per atom.", "Without spin–orbit coupling, which lowers free atoms of Tl, Pb, Bi and Po, the cohesive energy is too high.", "The density takes Pu's mass number as 244.", "A label such as Te1 counts that element's sites, in the structure's order.", "Our list of phases has no other structure of this formula, so none was compared.", "A partly filled 5f shell has several states in r²SCAN, and a calculation can end in one that is up to 0.1 eV per atom above the lowest, with another gap and another ranking of the magnetic orders. An order of the 5f electrons can distort a crystal far more here than it really does: in our tests it strained a cubic one by 3.5%.", "The moments on plutonium are the spins alone, without the orbital moment, which opposes the spin and is usually as large or larger. The real moments on plutonium, and their order, may be quite different, or they may vanish.", "Plutonium has no stable isotope, so this crystal is radioactive.", "Its gap is called direct or indirect in the zone of the magnetic cell, which is twice as large as the crystal's primitive cell and folds its bands. r²SCAN puts the filled 5f levels of plutonium too high and the empty ones too low, so the real gap may be much wider than r²SCAN's, as it was by 1.5 to 2 eV in our tests of three dioxides.", "r²SCAN can choose the wrong magnetic order, or give one to a crystal that really has none."], "caution": "Some of these results are doubtful; see the notes after them.", "structure": {"cell": {"a": 13.021, "b": 7.739, "c": 7.37, "beta": 124.35}, "sites": [["Tl", "4i", 0.3233, 0, 0.5361], ["Pu", "4e", 0.25, 0.25, 0], ["Te", "2a", 0, 0, 0], ["Te", "2c", 0, 0, 0.5], ["O", "4i", 0.06, 0, 0.3095], ["O", "4i", 0.3195, 0, 0.0804], ["O", "8j", 0.1215, 0.1758, 0.6633], ["O", "8j", 0.1207, 0.1767, 0.0779]], "relaxed_in": "r²SCAN", "before_relaxation": {"source": "a calculated one from the Alexandria database", "space_group": "Imma", "cell": {"a": 7.465, "b": 7.816, "c": 10.875}, "sites": [["Tl", "4e", 0, 0.25, 0.5751], ["Pu", "4a", 0, 0, 0], ["Te", "4c", 0.25, 0.25, 0.25], ["O", "4e", 0, 0.25, 0.3142], ["O", "4e", 0, 0.25, 0.9346], ["O", "16j", 0.2039, 0.0721, 0.1284]]}}, "values": {"formation_energy_eV_per_atom": -1.779, "energy_above_hull_meV_per_atom": 70, "cohesive_energy_eV_per_atom": 4.52, "band_gap_eV": 0.72, "gap_is_direct": false, "least_direct_gap_eV": 0.78, "density_g_per_cm3": 7.28, "volume_Å3_per_atom": 17.03, "magnetic_order": "antiferromagnetic", "kind_of_order_is_decided_in_this_method": true, "net_moment_μB_per_formula_unit": 0.0, "formation_energy_with_spin_orbit_eV_per_atom": -1.789, "band_gap_with_spin_orbit_eV": 0.8, "dimensions_of_bonding": 3, "is_polar": false, "nearest_neighbours_Å": {"Te–O": 1.91, "Pu–O": 2.08, "Tl–O": 2.84}, "neighbours": {"Tl": "6 O (1 at 2.84, 4 at 3.19 and 1 at 3.33 Å) [4 more O at 3.52 to 3.54 Å]", "Pu": "6 O (2 at 2.08, 2 at 2.14 and 2 at 2.15 Å) [PuO₆ octahedron]", "Te1 and Te2": "6 O at 1.91 to 1.95 Å [TeO₆ octahedron, angles 86 to 94°]", "O1": "2 Te at 1.95 Å (141° apart) and 1 Tl at 2.84 Å", "O2": "2 Pu at 2.08 Å (138° apart) and 1 Tl at 3.33 Å", "O3 and O4": "1 Te at 1.91 Å, 1 Pu at 2.14 to 2.15 Å and 1 Tl at 3.19 Å"}, "shortest_distances_of_other_pairs_Å": {"Pu–Pu": 3.87}, "lowest_mixture_of_other_formulas": [{"formula": "PuO2", "space_group": "Fm-3m", "share_of_atoms": 0.333, "formation_energy_eV_per_atom": -3.581, "structure_is_from": "the Materials Project"}, {"formula": "TlTe2O6", "space_group": "C2/m", "share_of_atoms": 0.333, "formation_energy_eV_per_atom": -1.019, "structure_is_by_analogy": true}, {"formula": "Tl2TeO6", "space_group": "P321", "share_of_atoms": 0.333, "formation_energy_eV_per_atom": -0.948, "structure_is_from": "the Materials Project"}], "energy_above_that_mixture_meV_per_atom": 70}, "notes_on_the_results": {"notes": ["The crystal's relaxation began in space group Imma with 18 atoms in the primitive cell, and didn't keep that symmetry.", "Through its 6 O, Tl shares faces with 2 Pu and 1 Te, and corners with 3 Te. Through its 6 O, Pu shares faces with 2 Tl, and corners with 2 Pu (Pu–O–Pu 138°) and 4 Te. Through its 6 O, Te1 shares faces with 2 Tl, and corners with 4 Pu and 2 Te (Te–O–Te 141°). Through its 6 O, Te2 shares corners with 6 Tl, 4 Pu and 2 Te (Te–O–Te 141°).", "The formation energy is relative to hcp Tl, distorted δ-Pu (not its usual form, antiferromagnetic in r²SCAN, unlike the real metal), trigonal Te and O₂ molecules.", "Spin–orbit coupling changes the gap by at most a third, and on average narrows the direct gaps by under a third of the least one, so the bands are taken not to be inverted by it. Its band edges weren't searched for again with spin–orbit coupling, so its gap with that may be too wide."]}, "run_times": {"relaxation_and_ground_state": ["The learned potential PET-OMat, first guess at the structure, which DFT may not use (18 atoms): 8 s on 4 vCPUs (AMD EPYC).", "r²SCAN single point, 6 runs (18 atoms): from 26 s (48 k-points, light settings) to 89 s (4×4×4 k-mesh, spin-polarised, light settings) on 4 vCPUs (Intel Xeon), summing to 6.7 min.", "r²SCAN single point, 15 runs (spin-polarised): from 18 s (36 atoms, 24 k-points, light settings) to 6.3 min (36 atoms, 32 k-points, light settings) on 16 vCPUs, summing to 20 min.", "r²SCAN relaxation, 5 runs (spin-polarised): from 76 s (18 atoms, 5×5×5 k-mesh, 2 steps) to 13 min (36 atoms, 32 k-points, 19 steps) on 16 vCPUs (Intel Xeon), summing to 23 min.", "r²SCAN single point with band energies, 3 runs (36 atoms, spin-polarised): from 5.6 min (24 k-points, bands at 10 k-points) to 10 min (64 k-points, bands at 45 k-points) on 16 vCPUs (Intel Xeon), summing to 26 min.", "r²SCAN+SOC single point with band energies (36 atoms, 24 k-points, bands at 10 k-points): 33 min on 16 vCPUs (Intel Xeon).", "Together these used 28 vCPU-hours."]}}